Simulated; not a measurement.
{"formula": "Cu2MgSe2", "space_group": "R-3m", "property": "Seebeck coefficient against doping and temperature", "of": {"carriers": "electrons"}, "method": {"name": "Boltzmann equation at a constant relaxation time, on r²SCAN's bands with spin–orbit coupling", "program": "Our DFT code and BoltzTraP2 26.3.1", "known_error": "In our tests on 18 doped crystals with gaps under 1 eV in r²SCAN, it missed 76 measured coefficients by 24 μV/K in the median, and nine in ten by under 100."}, "notes": ["BoltzTraP2 interpolated the bands from 218 k-points that symmetry leaves distinct, and misses further points near the edges by about 1 meV.", "Each mass is that of one parabolic band with as many electrons and the same conductivity or Seebeck coefficient. Those are of the electrons alone, and count the undoped crystal's own among them.", "The values without an axis are for grains of all orientations side by side.", "While one sign of carrier conducts, the coefficient depends on how the relaxation time changes with energy, and not on its length. The second set of values has scattering in proportion to the density of states, which in doped crystals missed measurements by more, nearly always falling short, and sometimes had the wrong sign.", "The highest power factor is sought among the dopings of 10¹⁷ to 10²¹ per cm³ that give the coefficient the carriers' own sign, and leave the Fermi level within 0.5 eV of the gap.", "Doping only moves the Fermi level in the static crystal's bands, which is crude at 10²¹ per cm³. Phonon drag and polarons are left out, and whether the crystal can be so doped or so heated isn't calculated.", "The remaining notes are on the crystal's structure and ground state.", "r²SCAN puts Cu's and Ag's filled d levels too high, so such a compound's gap is typically 0.6 to 1.1 eV too narrow, and can close."], "caution": "Some of these results are doubtful; see the notes after them.", "structure": {"cell": {"a": 3.939, "c": 20.081}, "sites": [["Cu", "6c", 0, 0, 0.135], ["Mg", "3a", 0, 0, 0], ["Se", "6c", 0, 0, 0.2557]], "relaxed_in": "r²SCAN", "starting_structure": "a calculated one from the Alexandria database"}, "values": {"net_doping_per_cm3": [1e+18, 1e+19, 1e+20, 1e+21], "seebeck_coefficient_microvolt_per_K": {"300 K": [-204, -68, null, null], "600 K": [-295, -127, null, null], "900 K": [-304, -174, -63, null]}, "seebeck_coefficient_with_scattering_by_density_of_states_microvolt_per_K": {"300 K": [-153, -33, null, null], "600 K": [-234, -74, null, null], "900 K": [-266, -110, -13, null]}, "seebeck_coefficient_by_axis_microvolt_per_K": {"a": {"300 K": [-204, -67, null, null], "600 K": [-294, -126, null, null], "900 K": [-308, -172, -61, null]}, "c": {"300 K": [-206, -70, null, null], "600 K": [-298, -130, null, null], "900 K": [-297, -178, -67, null]}}, "conductivity_over_relaxation_time_1e18_per_ohm_m_s": {"300 K": [0.26, 2.2, null, null], "600 K": [0.23, 2.1, null, null], "900 K": [0.27, 1.9, 13, null]}, "conductivity_over_relaxation_time_by_axis_1e18_per_ohm_m_s": {"a": {"300 K": [0.28, 2.3, null, null], "600 K": [0.25, 2.2, null, null], "900 K": [0.29, 2.0, 13, null]}, "c": {"300 K": [0.22, 2.0, null, null], "600 K": [0.2, 1.9, null, null], "900 K": [0.25, 1.8, 13, null]}}, "undoped_seebeck_coefficient_microvolt_per_K": {"600 K": -436, "900 K": -274}, "undoped_seebeck_coefficient_with_scattering_by_density_of_states_microvolt_per_K": {"600 K": -527, "900 K": -327}, "undoped_seebeck_coefficient_by_axis_microvolt_per_K": {"a": {"600 K": -459, "900 K": -292}, "c": {"600 K": -382, "900 K": -236}}, "undoped_conductivity_over_relaxation_time_1e18_per_ohm_m_s": {"600 K": 0.0079, "900 K": 0.14}, "undoped_conductivity_over_relaxation_time_by_axis_1e18_per_ohm_m_s": {"a": {"600 K": 0.0083, "900 K": 0.15}, "c": {"600 K": 0.0073, "900 K": 0.13}}, "undoped_carriers_of_each_sign_per_cm3": {"600 K": 3e+16, "900 K": 6.1e+17}, "fermi_level_above_the_conduction_band_bottom_eV": {"300 K": [0.02, 0.15, null, null], "600 K": [-0.04, 0.13, null, null], "900 K": [-0.1, 0.1, 0.5, null]}, "conductivity_mass_in_electron_masses": {"300 K": [0.11, 0.13, null, null], "600 K": [0.12, 0.14, null, null], "900 K": [0.14, 0.15, 0.21, null]}, "seebeck_mass_in_electron_masses": {"300 K": [0.1, 0.11, null, null], "600 K": [0.11, 0.11, null, null], "900 K": [0.11, 0.12, 0.15, null]}, "highest_power_factor_over_relaxation_time_1e10_W_per_m_K2_s": {"300 K": 1.2, "600 K": 3.4, "900 K": 6.1}, "doping_at_that_power_factor_per_cm3": {"300 K": 3e+18, "600 K": 9e+18, "900 K": 2e+19}, "seebeck_coefficient_at_that_power_factor_microvolt_per_K": {"300 K": -137, "600 K": -134, "900 K": -131}, "gap_of_these_bands_eV": 0.67}, "ground_state": {"method": "r²SCAN", "program": "our DFT code", "energy_above_hull_meV_per_atom": 71, "magnetic_order": "none"}, "repeats": [{"of": "Boltzmann transport at a constant relaxation time", "report": ["Where the record gives no value, any figure that this repeat has for it isn't a value either.", "It rests on VASP's bands in r²SCAN, with spin–orbit coupling. Only the bands were repeated. Any amount by which they were moved apart is set by the first code's gaps, and is unchecked. The interpolation, the sums and what is assumed of the scattering are the same for both codes.", "The bands then have a gap of 0.65 eV.", "At the same dopings, the Seebeck coefficients in μV/K are −202, −67, none and none at 300 K; −293, −126, none and none at 600 K; −294, −172, none and none at 900 K.", "Undoped, the coefficient is −422 at 600 K; −265 at 900 K.", "The doped conductivities over the relaxation time, in 10¹⁸/(Ω m s), are 0.26, 2.2, none and none at 300 K; 0.24, 2.1, none and none at 600 K; 0.29, 1.9, none and none at 900 K."], "run_times": {"this_calculation": ["BoltzTraP2, band interpolation and Boltzmann transport (5 atoms, 6 bands, 205 irreducible k-points): 11 s on 4 vCPUs (AMD EPYC).", "BoltzTraP2, band interpolation and search for valleys (5 atoms, 6 bands, 205 irreducible k-points): 10 s on 4 vCPUs (AMD EPYC)."]}}], "notes_on_the_results": {"notes": ["The undoped crystal's own electrons and holes change the coefficient by 10 μV/K or more up to 10¹⁸ per cm³ at 900 K, and the second set's often at heavier doping and lower temperature too. Those values hang on the gap, and on giving electrons and holes the same relaxation time. r²SCAN usually makes a gap too narrow. HSE06 gives these bands a gap of 1.27 eV.", "The bands have a gap of 0.67 eV, against a gap of 0.76 eV without spin–orbit coupling.", "Within 0.3 eV of their bottom, the conduction bands have minima at Γ (one valley).", "The undoped values hang on the gap, and the coefficient above all on the assumption that electrons and holes have the same relaxation time. At 600 K they hold only for a perfect crystal, since a real one's defects can outnumber so few carriers. At 300 K the gap is too wide for the sums to give them.", "A null Seebeck coefficient at one doping is where the Fermi level would lie over 0.5 eV beyond the gap, which wasn't calculated."]}, "run_times": {"this_property": ["Our DFT code, r²SCAN+SOC single point with band energies, 3 runs (5 atoms, 242 k-points): from 12 s (bands at 54 k-points) to 17 s (bands at 118 k-points) on 16 vCPUs (Intel Xeon), summing to 45 s.", "Our DFT code, r²SCAN+SOC single point with band energies (5 atoms, 242 k-points, bands at 16 k-points): 16 s on 4 vCPUs (Intel Xeon).", "BoltzTraP2, band interpolation and Boltzmann transport (5 atoms, 6 bands, 218 irreducible k-points): 11 s on 4 vCPUs (AMD EPYC).", "BoltzTraP2, band interpolation and search for valleys (5 atoms, 6 bands, 218 irreducible k-points): 10 s on 4 vCPUs (AMD EPYC).", "Together these used 14 vCPU-minutes."]}}